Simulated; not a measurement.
{"property": "XPS core-level shifts at a defect", "host": "diamond", "formula": "C", "space_group": "Fd-3m", "defect": "vanadium (V, which isn't a vacancy) on a site of C", "symbol": "V_C(+1)", "charge": 1, "series": ["Core-level shifts of the host's atoms around a guest on a site of C in diamond"], "method": "Every value is calculated by DFT, and not measured, in the plane-wave PAW program VASP 6.6.1. The cell has 216 sites, on a lattice from r²SCAN in our DFT code, with one mean-value k-point, a cutoff of 410 eV and the PAW files C and V_sv. The start is the lowest state of this charge in an earlier search of many sites, shapes and spins, in r²SCAN and HSE06. Its relaxation is in the meta-GGA r²SCAN, as a closed shell. That state's bonds, charges and core levels are used to choose at most three atoms, within 5.5 Å of the defect. On that structure, r²SCAN, the screened hybrid HSE06 and the GGA PBEsol give each one's binding energy as the difference of two total energies (ΔSCF), without and with a whole core hole. Its electron leaves the cell, the valence electrons relax, and the atoms and the other core electrons are held. The hole has no spin, and there is no spin–orbit coupling. Such an energy holds a constant of the PAW file, so only its shift is given, from a reference in the same supercell. Our own code aligns each cell with the perfect one by its far atoms' core levels, and takes out the potential of a charged defect's images, as Kumagai and Oba's point charges (Phys. Rev. B 89, 195205) in the crystal's calculated static permittivity. The warm-ups start from neutral atoms' density, which in a charged cell draws a harmless warning from VASP's mixer (BRMIX).", "definitions": "A positive shift is to a higher binding energy. It's that between two peaks of one sample, with one Fermi level, in the limit of few defects. A defect that moves the Fermi level also moves all the peaks together, which isn't counted. A charged defect's own potential is counted, with no screening by free carriers or by a nearby defect of the other sign. The initial-state part is from the Kohn–Sham core level in the ground state, and the screening part is the rest, which is negative where the electrons screen the hole better than at the reference. The final state is the one that an SCF with a closed shell reached, and there are no satellites, widths or intensities. Few atoms lie beside a dilute defect, so a shift doesn't show that its peak could be seen. A small v is a vacancy.", "lab_check": "This method missed its lab check, whose mark was a mean miss of 25%. On 36 shifts of a host's atom with one or two known bonds changed, r²SCAN's mean miss was 0.63 eV, or 56% of the measured shifts' mean size (59% in HSE06 and 52% in PBEsol). Of the 34 that were measured at 0.3 eV or more, it gave 33 the right sign and 1 almost no shift, but it gave the smaller shift of Si–H in silicon the wrong sign. All are lines of O, C, Si, Ge or As, so no metal's line was checked, and none was measured at a lone defect in a bulk crystal. They are of the same bond at a surface, at an interface or in a film, where its strain, screening and charge differ. Our shift was too large in 13 of the 14 where our defect was charged (mostly O–H), and too small in 15 of the 22 where it was neutral. On 6 shifts between two forms of a guest, mostly in heavily doped or implanted samples, r²SCAN's mean miss was 2.55 eV (89%), with every sign right. Most of that miss is from two shifts in SiO₂ between forms of opposite charge, which it made about 2.5 times too large.", "known_error": "In our tests in r²SCAN, a cell about twice as large moved 35 shifts at 16 charged defects by a mean 0.02 eV (1.5% of their mean size) and at most 0.08, and 12 shifts at 6 neutral ones by a mean 0.04 eV (6%) and at most 0.15, at a deep defect in silicon. A cutoff of 600 eV with harder PAW files for the light elements moved 20 shifts by a mean 0.01 eV (0.7%). Like atoms' core levels in the perfect cells differ by up to 0.04 eV, and mostly by under 0.01, so a shift of under 0.1 eV means little. Searching 47 defects again, with three times the random moves, found a state that was over 0.1 eV lower at 5 of their 154 stable charges (3%), all in oxides.", "notes": ["A list of an atom's neighbours stops at twelve or fourteen, and may skip mere contacts, so more atoms can lie within its range of lengths.", "V's own line isn't given, as this defect is the reference for V's other forms in this crystal.", "With one k-point, atoms that should be alike beside a deep defect in silicon can differ in their places and shifts, and the most shifted of them is the one given. This host has shown the same error."], "lines": [{"line": "C 1s", "atom": "C5", "which": "the C whose bonds the defect changes most, or one of several such, which is on or near a site of its own, 2.1 Å from the nearest part of the defect", "neighbours_in_r²SCAN": "3 C at 1.54 Å and 1 V at 2.07 Å", "against": "the line of C in the perfect crystal", "shift_eV": {"r²SCAN": -0.65, "HSE06": -0.6, "PBEsol": -0.57}, "agreement_between_methods": "The three methods agree on the sign. They span 0.08 eV, or 13% of their mean size.", "parts_in_r²SCAN_eV": {"initial_state": -0.25, "screening": -0.4}, "alignment_and_images_included_in_r²SCAN_eV": 0.69, "reference_sites_in_r²SCAN": [{"neighbours": "4 C at 1.54 Å"}]}, {"line": "C 1s", "atom": "C6", "which": "of the C at and around the defect, the one with the largest initial-state shift, which is on or near a site of its own, 2.2 Å from the nearest part of the defect", "neighbours_in_r²SCAN": "4 C at 1.53 to 1.57 Å and 1 V at 2.15 Å", "against": "the line of C in the perfect crystal", "shift_eV": {"r²SCAN": 1.39, "HSE06": 1.44, "PBEsol": 1.41}, "agreement_between_methods": "The three methods agree on the sign. They span 0.05 eV, or 4% of their mean size.", "parts_in_r²SCAN_eV": {"initial_state": 1.58, "screening": -0.19}, "alignment_and_images_included_in_r²SCAN_eV": 0.69, "reference_sites_in_r²SCAN": [{"neighbours": "4 C at 1.54 Å"}]}], "structure_in_r²SCAN": {"shape": "One V lies 0.53 Å from a 4-fold site of C, with 12 C at 1.76 to 2.65 Å.", "largest_force_eV_per_Å": 0.03, "triplet_above_the_closed_shell_at_this_structure_and_k_point_eV": 2.26, "nearest_and_most_shifted_atoms": {"columns": "atom, x, y and z (Å from the defect's middle), and initial-state shift (eV; C 1s) from its own site in the perfect crystal, or for one of the defect's own atoms from its reference", "rows": ["V1 0.000 0.000 0.000 –", "C2 -0.708 -1.444 0.708 +0.15", "C3 -0.708 0.708 -1.444 +0.15", "C4 1.444 0.708 0.708 +0.15", "C5 1.193 -1.193 -1.193 -0.25", "C6 0.342 1.503 1.503 +1.58", "C7 -1.503 -0.342 1.503 +1.58", "C8 -1.503 1.503 -0.342 +1.58", "C9 -0.570 0.570 2.379 +1.42", "C10 -2.378 0.570 0.570 +1.42", "C11 -0.570 2.379 0.570 +1.41", "C12 0.306 -2.152 1.518 +0.86", "C13 -1.518 -2.152 -0.306 +0.86", "C14 0.306 1.518 -2.152 +0.86", "C15 -1.518 -0.306 -2.152 +0.86", "C16 2.153 -0.305 1.518 +0.86", "C17 -2.385 -1.222 2.386 +1.01", "C18 -2.385 2.386 -1.222 +1.01"]}, "primitive_cell_Å": ["0.0000 1.7799 -1.7799", "-1.7799 -1.7799 0.0000", "0.0000 1.7799 1.7799"], "supercell_matrix": [[-3, 0, 3], [-3, 0, -3], [-3, -6, -3]], "nearest_image_Å": 10.7}, "run_times": ["r²SCAN relaxation in VASP, with core levels and a triplet's single point (216 atoms): 390 s on 16 vCPUs (Intel Xeon).", "r²SCAN relaxation of the perfect cell in VASP, with core levels and Bader charges (216 atoms): 156 s on 16 vCPUs (AMD EPYC).", "r²SCAN single point in VASP, and its Bader charges in critic2 (216 atoms): 141 s on 16 vCPUs (AMD EPYC).", "r²SCAN single points without a core hole and with each, in VASP, from a semilocal warm-up, 2 runs (216 atoms): 201 to 471 s each on 16 vCPUs (AMD EPYC).", "HSE06 single point without a core hole, in VASP, from a semilocal warm-up, 2 runs (216 atoms): 385 to 586 s each on 16 vCPUs (AMD EPYC, Intel Xeon).", "HSE06 single point with a core hole, in VASP, from a semilocal warm-up, 3 runs (216 atoms): 319 to 531 s each on 16 vCPUs (AMD EPYC).", "PBEsol single points without a core hole and with each, in VASP, from a semilocal warm-up, 2 runs (216 atoms): 156 to 185 s each on 16 vCPUs (AMD EPYC, Intel Xeon).", "PBEsol single point without a core hole, in VASP, from a semilocal warm-up (216 atoms): 80 s on 16 vCPUs (AMD EPYC)."]}